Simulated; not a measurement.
{"formula": "C8H7O2RbTe", "space_group": "P2_1/c", "property": "band gap under pressure", "method": {"name": "r²SCAN+rVV10, from cells of slightly less and more volume with the shape and atoms relaxed, at 0 K", "program": "dft", "known_error": "In our tests of r²SCAN on nine mostly stiff crystals without moments, the gap's dE/d ln V was on average 1.0 eV from the measured one and its dE/dP 7 meV per GPa, though a soft crystal's error per GPa can be many times that."}, "notes": ["Its molecules, chains or layers are only weakly bound to one another, so the modulus, and any slope per GPa, is rough.", "The slopes leave out spin–orbit coupling, which can change them.", "The remaining notes are on the crystal's structure and ground state.", "The gap in r²SCAN+rVV10 is typically 20 to 30% too narrow, by our tests."], "caution": "Some of these results are doubtful; see the notes after them.", "structure": {"cell": {"a": 5.312, "b": 7.883, "c": 22.956, "beta": 95.85}, "sites": [["Rb", "4e", 0.2026, 0.2293, 0.0096], ["H", "4e", 0.1327, 0.712, 0.197], ["H", "4e", 0.1303, 0.251, 0.7232], ["H", "4e", 0.196, 0.6471, 0.105], ["H", "4e", 0.371, 0.721, 0.5606], ["H", "4e", 0.4324, 0.7131, 0.6387], ["H", "4e", 0.4592, 0.4768, 0.2274], ["H", "4e", 0.499, 0.6738, 0.3126], ["C", "4e", 0.0074, 0.1882, 0.806], ["C", "4e", 0.0382, 0.0821, 0.8547], ["C", "4e", 0.1589, 0.1669, 0.7606], ["C", "4e", 0.218, 0.5499, 0.3571], ["C", "4e", 0.2588, 0.6604, 0.4095], ["C", "4e", 0.2876, 0.7294, 0.6018], ["C", "4e", 0.3394, 0.0386, 0.7626], ["C", "4e", 0.3633, 0.5707, 0.3103], ["O", "4e", 0.1052, 0.5949, 0.5994], ["O", "4e", 0.2798, 0.597, 0.4592], ["Te", "4e", 0.2647, 0.5752, 0.8942]], "relaxed_in": "r²SCAN+rVV10", "starting_structure": "a measured one from the Crystallography Open Database"}, "values": {"gap_slope_with_pressure_meV_per_GPa": -32.5, "gap_slope_with_log_volume_eV": 0.41, "least_direct_gap_slope_with_log_volume_eV": 0.07, "hydrostatic_bulk_modulus_GPa": 12.7}, "ground_state": {"method": "r²SCAN+rVV10", "program": "dft", "energy_above_hull_meV_per_atom": 238, "band_gap_eV": 1.94, "band_gap_with_spin_orbit_eV": 1.89, "magnetic_order": "none"}, "notes_on_the_results": {"notes": ["With 2% less and more volume (steps of 0.02 in ln V), and the shape and atoms relaxed, the pressure changes by +0.27 and −0.23 GPa, which is a bulk modulus of 12.7 GPa. Each 1% of volume changes a by 0.45%, b by 0.19% and c by 0.33%, and the angles too.", "The r²SCAN+rVV10 gap changes by −8 meV when squeezed and by +8 meV when stretched, so dE/d ln V is 0.41 eV and dE/dP is −32.5 meV per GPa.", "The least direct gap changes by −1 meV when squeezed and by +1 meV when stretched, so its dE/d ln V is 0.07 eV and its dE/dP is −5.7 meV per GPa.", "A slope of under 1 eV in the volume is within the method's error, so even its sign is unsure.", "The remaining notes are on the crystal's structure and ground state.", "Its volume ends 6% smaller than in the measured structure from which it began. The calculation leaves out thermal and zero-point expansion."]}, "run_times": {"this_property": ["r²SCAN+rVV10 relaxation in a fixed cell, 9 runs (76 atoms, 48 k-points): from 20 s (1 step) to 3.3 min (10 steps) on 16 vCPUs, summing to 12 min.", "r²SCAN+rVV10 single point with band energies, 3 runs (76 atoms, 15 k-points, bands at 25 k-points): 17 to 19 s each on 16 vCPUs (Intel Xeon), summing to 54 s.", "Together these used 3.4 vCPU-hours."]}}